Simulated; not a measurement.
{"series": "The ions of La(iPr-fmd)ₙ, in the gas", "what_changes": "the number of iPr-fmd ligands, n", "about": "These values are gathered from the members' own records, and the series may have further members that aren't given here. A pair of members is compared in the methods that have both. The methods disagree on it if two put it in opposite orders, each by more than any stated margin, and it's otherwise too close to tell if one is within that margin. Signs are counted likewise. A percentage is null where the mean size is within the margin. Agreement between methods doesn't show that they're right.", "quantities": [{"quantity": "the vertical ionisation energy, in eV", "methods_and_checks": ["Single points in PySCF, in a triple-zeta basis with diffuse functions (quadruple zeta for CCSD(T)), on ωB97X-D3(BJ) structures, with a shared spin–orbit shift and, unless the value is vertical, zero-point energy. A member may never have been made. The check that follows covers only the members that are marked as within it. On 24 measured vertical ionisation energies of transition metals' compounds (d⁰ and d¹⁰ halides and oxides, metallocenes and two carbonyls), ωB97M-V is off by a mean of 0.22 eV (2.3%), which passes the limit of 5% that was set beforehand, as do its trends."], "members": [{"member": "La(iPr-fmd)", "note": "The methods disagree on the spin of La(iPr-fmd): the triplet is lower in r²SCAN-D4, by up to 0.21 eV. The relaxed La(iPr-fmd) is taken as the singlet in every method.", "ωB97M-V": 4.61, "PBE0-D3(BJ)": 4.42, "r²SCAN-D4": 4.23, "B2GP-PLYP-D3(BJ)": 4.57}, {"member": "La(iPr-fmd)2", "ωB97M-V": 4.1, "PBE0-D3(BJ)": 4.22, "r²SCAN-D4": 4.26, "B2GP-PLYP-D3(BJ)": 4.16}, {"member": "La(iPr-fmd)3", "ωB97M-V": 7.17, "PBE0-D3(BJ)": 6.79, "r²SCAN-D4": 6.48, "B2GP-PLYP-D3(BJ)": 7.25}], "agreement": {"margin": 0.05, "all methods": {"on_each_member's_sign": {"agree": 3, "disagree": 0}, "on_each_pair's_order": {"agree": 2, "disagree": 0, "too_close_to_tell": 1}}, "PBE0-D3(BJ) against ωB97M-V": {"on_each_member's_sign": {"agree": 3, "disagree": 0}, "on_each_pair's_order": {"agree": 3, "disagree": 0}, "mean_difference": -0.15, "mean_absolute_difference_as_percent_of_the_mean_size": 4.3, "mean_absolute_difference_in_changes_between_members_as_percent_of_their_mean_size": 16.3}, "r²SCAN-D4 against ωB97M-V": {"on_each_member's_sign": {"agree": 3, "disagree": 0}, "on_each_pair's_order": {"agree": 2, "disagree": 0, "too_close_to_tell": 1}, "mean_difference": -0.303, "mean_absolute_difference_as_percent_of_the_mean_size": 7.7, "mean_absolute_difference_in_changes_between_members_as_percent_of_their_mean_size": 27.7}, "B2GP-PLYP-D3(BJ) against ωB97M-V": {"on_each_member's_sign": {"agree": 3, "disagree": 0}, "on_each_pair's_order": {"agree": 3, "disagree": 0}, "mean_difference": 0.0333, "mean_absolute_difference_as_percent_of_the_mean_size": 1.1, "mean_absolute_difference_in_changes_between_members_as_percent_of_their_mean_size": 3.9}}}, {"quantity": "the adiabatic ionisation energy, in eV", "methods_and_checks": ["Single points in PySCF, in a triple-zeta basis with diffuse functions (quadruple zeta for CCSD(T)), on ωB97X-D3(BJ) structures, with a shared spin–orbit shift and, unless the value is vertical, zero-point energy. A member may never have been made. Each ion has the lowest form that any start reached. Other isomers weren't searched for, and may lie lower. The check that follows covers only the members that are marked as within it. On 23 measured adiabatic ionisation energies of transition metals' compounds (small oxides, carbonyls, Cp compounds and three monofluorides), ωB97M-V is off by a mean of 0.22 eV (2.9%), which passes the limit of 5% that was set beforehand, as do its trends."], "members": [{"member": "La(iPr-fmd)", "note": "La(iPr-fmd)⁺ has 2 new La–C contacts at a bonding distance (3.24 Å). So this value isn't comparable with an intact ion's. The methods disagree on the spin of La(iPr-fmd): the triplet is lower in r²SCAN-D4, by up to 0.21 eV. The relaxed La(iPr-fmd) is taken as the singlet in every method.", "ωB97M-V": 4.6, "PBE0-D3(BJ)": 4.37, "r²SCAN-D4": 4.15, "B2GP-PLYP-D3(BJ)": 4.52}, {"member": "La(iPr-fmd)2", "ωB97M-V": 3.91, "PBE0-D3(BJ)": 4.0, "r²SCAN-D4": 4.06, "B2GP-PLYP-D3(BJ)": 3.96}, {"member": "La(iPr-fmd)3", "ωB97M-V": 6.76, "PBE0-D3(BJ)": 6.61, "r²SCAN-D4": 6.53, "B2GP-PLYP-D3(BJ)": 6.84}], "agreement": {"margin": 0.05, "all methods": {"on_each_member's_sign": {"agree": 3, "disagree": 0}, "on_each_pair's_order": {"agree": 3, "disagree": 0}}, "PBE0-D3(BJ) against ωB97M-V": {"on_each_member's_sign": {"agree": 3, "disagree": 0}, "on_each_pair's_order": {"agree": 3, "disagree": 0}, "mean_difference": -0.0967, "mean_absolute_difference_as_percent_of_the_mean_size": 3.1, "mean_absolute_difference_in_changes_between_members_as_percent_of_their_mean_size": 11.2}, "r²SCAN-D4 against ωB97M-V": {"on_each_member's_sign": {"agree": 3, "disagree": 0}, "on_each_pair's_order": {"agree": 3, "disagree": 0}, "mean_difference": -0.177, "mean_absolute_difference_as_percent_of_the_mean_size": 5.4, "mean_absolute_difference_in_changes_between_members_as_percent_of_their_mean_size": 21.1}, "B2GP-PLYP-D3(BJ) against ωB97M-V": {"on_each_member's_sign": {"agree": 3, "disagree": 0}, "on_each_pair's_order": {"agree": 3, "disagree": 0}, "mean_difference": 0.0167, "mean_absolute_difference_as_percent_of_the_mean_size": 1.4, "mean_absolute_difference_in_changes_between_members_as_percent_of_their_mean_size": 5.6}}}, {"quantity": "the adiabatic electron affinity, in eV", "methods_and_checks": ["Single points in PySCF, in a triple-zeta basis with diffuse functions (quadruple zeta for CCSD(T)), on ωB97X-D3(BJ) structures, with a shared spin–orbit shift and, unless the value is vertical, zero-point energy. A member may never have been made. Each ion has the lowest form that any start reached. Other isomers weren't searched for, and may lie lower. The check that follows covers only the members that are marked as within it. On 36 measured adiabatic electron affinities of transition metals' compounds (mostly oxides and carbonyls, with only two halides), ωB97M-V is off by a mean of 0.20 eV (9.8%), which passes the limit of 12% that was set beforehand, as do its trends."], "members": [{"member": "La(iPr-fmd)", "note": "The methods disagree on the spin of La(iPr-fmd): the triplet is lower in r²SCAN-D4, by up to 0.21 eV. The relaxed La(iPr-fmd) is taken as the singlet in every method. In r²SCAN-D4 the adiabatic affinity is above the vertical detachment energy, by up to 0.17 eV in electronic energy, which a method's own lowest structures and states couldn't give. These are single points on ωB97X-D3(BJ)'s, so at least one of the two values is poor there. Its own record has more doubts.", "ωB97M-V": 0.19, "PBE0-D3(BJ)": 0.46, "r²SCAN-D4": 0.71, "B2GP-PLYP-D3(BJ)": 0.13}, {"member": "La(iPr-fmd)2", "ωB97M-V": 0.18, "PBE0-D3(BJ)": 0.06, "r²SCAN-D4": 0.05, "B2GP-PLYP-D3(BJ)": 0.18}, {"member": "La(iPr-fmd)3", "note": "No form of La(iPr-fmd)3⁻ was found that holds its electron and lies less than 1 eV above La(iPr-fmd)3, in ωB97X-D3(BJ) and without zero-point energy."}], "agreement": {"margin": 0.05, "all methods": {"on_each_member's_sign": {"agree": 1, "disagree": 0, "too_close_to_tell": 1}, "on_each_pair's_order": {"agree": 0, "disagree": 0, "too_close_to_tell": 1}}, "PBE0-D3(BJ) against ωB97M-V": {"on_each_member's_sign": {"agree": 2, "disagree": 0}, "on_each_pair's_order": {"agree": 0, "disagree": 0, "too_close_to_tell": 1}, "mean_difference": 0.075, "mean_absolute_difference_as_percent_of_the_mean_size": 105.4, "mean_absolute_difference_in_changes_between_members_as_percent_of_their_mean_size": null}, "r²SCAN-D4 against ωB97M-V": {"on_each_member's_sign": {"agree": 1, "disagree": 0, "too_close_to_tell": 1}, "on_each_pair's_order": {"agree": 0, "disagree": 0, "too_close_to_tell": 1}, "mean_difference": 0.195, "mean_absolute_difference_as_percent_of_the_mean_size": 175.7, "mean_absolute_difference_in_changes_between_members_as_percent_of_their_mean_size": null}, "B2GP-PLYP-D3(BJ) against ωB97M-V": {"on_each_member's_sign": {"agree": 2, "disagree": 0}, "on_each_pair's_order": {"agree": 0, "disagree": 0, "too_close_to_tell": 1}, "mean_difference": -0.03, "mean_absolute_difference_as_percent_of_the_mean_size": 16.2, "mean_absolute_difference_in_changes_between_members_as_percent_of_their_mean_size": null}}}, {"quantity": "the peak of the total cross section for ionisation by electrons, in Å²", "methods_and_checks": ["The binary-encounter-Bethe (BEB) model, on PySCF's Hartree–Fock orbitals with its threshold moved to DFT's ionisation energy, or on G₀W₀'s levels from ωB97X-D3(BJ). Both have core potentials beyond Ne. On 1 measured peak cross section of a transition metal's compound, BEB on Hartree–Fock's levels is off by 0.30 Å² (2.0%), but that is too few to judge."], "members": [{"member": "La(iPr-fmd)", "note": "The methods disagree on the spin of La(iPr-fmd): the triplet is lower in r²SCAN-D4, by up to 0.21 eV. The relaxed La(iPr-fmd) is taken as the singlet in every method.", "BEB on Hartree–Fock's levels": 29.2, "BEB on G₀W₀'s levels": 33.2}, {"member": "La(iPr-fmd)2", "BEB on Hartree–Fock's levels": 48.9, "BEB on G₀W₀'s levels": 56.7}, {"member": "La(iPr-fmd)3", "BEB on Hartree–Fock's levels": 70.9}], "agreement": {"BEB on G₀W₀'s levels against BEB on Hartree–Fock's levels": {"on_each_member's_sign": {"agree": 2, "disagree": 0}, "on_each_pair's_order": {"agree": 1, "disagree": 0}, "mean_difference": 5.9, "mean_absolute_difference_as_percent_of_the_mean_size": 15.1, "mean_absolute_difference_in_changes_between_members_as_percent_of_their_mean_size": 19.3}}}, {"quantity": "the mean static electronic polarisability, in Å³", "methods_and_checks": ["ωB97M-V without its VV10 term, in PySCF, with all electrons in x2c-TZVPPall and diffuse functions. The polarisability is the electronic part alone, from the dipole in small static fields. The check that follows covers only the members that are marked as within it. On 16 measured polarisabilities (of hydrides, halides, three metallocenes and OsO4), ωB97M-V is off by a mean of 0.31 Å³ (3.6%), which passes the limit of 6% that was set beforehand, as do its trends."], "members": [{"member": "La(iPr-fmd)", "note": "The methods disagree on the spin of La(iPr-fmd): the triplet is lower in r²SCAN-D4, by up to 0.21 eV. The relaxed La(iPr-fmd) is taken as the singlet in every method.", "ωB97M-V": 45.6}, {"member": "La(iPr-fmd)2", "ωB97M-V": 48.9}, {"member": "La(iPr-fmd)3", "ωB97M-V": 52.4}]}]}